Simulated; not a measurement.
{"formula": "GdCo4B4", "space_group": "P4_2/nmc", "property": "Mössbauer parameters", "of": {"nucleus": "155Gd"}, "method": {"name": "r²SCAN", "program": "dft", "known_error": "In our tests its isomer shifts missed 17 measured ones by 0.02 mm/s on average, of a range of 0.7."}, "notes": ["The parameters are for atoms at rest. Velocities are for the γ ray of 86.5 keV. The coupling is eQVzz, for the ground level's tabulated quadrupole moment Q of +1270 mb (Stone, IAEA, INDC(NDS)-0833, 2021).", "The isomer shift is against a source in SmPd₃, from the density at the nucleus by a straight line that is fitted to the measured shifts of 17 sites. Thirteen of those sites are in closely related silicides, and none is in an oxide. In our tests on three metals, Vzz was 0.4 to 1.6 times the measured one.", "Spin–orbit coupling is left out, which can move the gradients at and beside Gd. In our tests it moved some heavy elements' by next to nothing, and Bi's in Bi₂Se₃ by over half.", "The gradients are those of the magnetic state, whose order, uneven filling of the orbitals or slight distortion can give a site a gradient or an asymmetry that the structure's symmetry forbids.", "The remaining notes are on the crystal's structure and ground state.", "A real form can lie above another if it is made at high pressure or temperature. DFT can also misrank two forms, as r²SCAN puts rutile above anatase, and hcp Co above bcc.", "r²SCAN puts the magnetic metals Cr, Fe and Co too low in energy beside many of their compounds, so one that has been made can seem unstable, most of all where that element is among its competing phases.", "r²SCAN can give a metal moments that are too large, or that the real one lacks, and can choose the wrong order."], "structure": {"origin_choice": 2, "cell": {"a": 5.015, "c": 6.947}, "sites": [["Gd", "2a", 0.75, 0.25, 0.75], ["Co", "8g", 0.25, 0.5054, 0.6169], ["B", "8g", 0.25, 0.0748, 0.9093]], "relaxed_in": "r²SCAN", "starting_structure": "a calculated one from the Materials Project"}, "values": {"sites": {"Gd": {"isomer_shift_mm_per_s": 0.44, "quadrupole_coupling_mm_per_s": -2.63, "Vzz_1e21_V_per_m2": -5.97, "asymmetry": 0, "Vzz_axis": "along c"}}}, "ground_state": {"method": "r²SCAN", "program": "dft", "energy_above_hull_meV_per_atom": 22, "magnetic_order": "ferromagnetic"}, "notes_on_the_results": {"notes": ["No hyperfine field is given, since in our tests at Eu and Gd its contact part was 3 to 8 times the whole measured field.", "The remaining notes are on the crystal's structure and ground state.", "The crystal lies 22 meV per atom above another structure of this formula, one built by analogy with a form of SmCo₄B₄, in space group P4_2/n."]}, "run_times": {"this_property": ["r²SCAN single point with electric field gradients, 2 runs (18 atoms, spin-polarised): 38 s (490 k-points) and 65 s (1,134 k-points) on 16 vCPUs (AMD EPYC)."]}}